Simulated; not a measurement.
{"formula": "CuSi", "space_group": "Pnma", "property": "electric field gradients and quadrupole couplings", "method": {"name": "r²SCAN", "program": "dft", "known_error": "In our tests on 74 crystals, 83 quadrupole couplings of various elements lay typically 10% from the measured ones, and within 25% four times in five, though small ones can be far off."}, "notes": ["The gradients are for atoms at rest. Vzz is the tensor's principal value of largest size. A coupling is the size of eQVzz/h, for the isotope's tabulated quadrupole moment Q (Stone, IAEA, INDC(NDS)-0833, 2021). A site's number counts its element's sites in the structure's order."], "caution": "Some of these results are doubtful; see the notes after them.", "values": {"sites": {"Cu1": {"Vzz_1e21_V_per_m2": -1.45, "asymmetry": 0.67, "Vzz_axis": "along c", "isotope": "63Cu", "quadrupole_coupling_size_MHz": 7.7, "highest_NQR_line_MHz": 4.13}, "Cu2": {"Vzz_1e21_V_per_m2": -0.42, "asymmetry": 0.79, "Vzz_axis": "at 57° to its shortest bond (to Si)", "isotope": "63Cu", "quadrupole_coupling_size_MHz": 2.24, "highest_NQR_line_MHz": 1.23}, "Si1": {"Vzz_1e21_V_per_m2": -1.19, "asymmetry": 0.19}, "Si2": {"Vzz_1e21_V_per_m2": -2.67, "asymmetry": 0.65}}}, "structure": {"cell": {"a": 8.791, "b": 4.21, "c": 5.857}, "sites": [["Cu", "4c", 0.0196, 0.25, 0.1354], ["Cu", "4c", 0.0575, 0.25, 0.609], ["Si", "4c", 0.3049, 0.25, 0.072], ["Si", "4c", 0.3279, 0.25, 0.667]], "relaxed_in": "r²SCAN", "starting_structure": "a calculated one from the Alexandria database"}, "ground_state": {"method": "r²SCAN", "program": "dft", "energy_above_hull_meV_per_atom": 127, "magnetic_order": "none"}, "notes_on_the_results": {"notes": ["At Cu2, a coarser mesh of k-points changes the gradient by 8%.", "By Löwdin's projections, Cu1's d orbitals hold 9.73 electrons, and dxy + dx²−y² − (dxz + dyz)/2 − dz² is −0.06, with z along the axis of Vzz; Cu2's d orbitals hold 9.72 electrons, and dxy + dx²−y² − (dxz + dyz)/2 − dz² is −0.07, with z along the axis of Vzz. These counts move charge from anions to cations, so they compare only between sites with like neighbours, and to about 0.03 electron. A positive imbalance makes Vzz more positive, but uneven p orbitals, which aren't counted, often outweigh it.", "At Si1 and Si2, a coarser mesh of k-points may change the gradient by up to a quarter, or by 0.04 × 10²¹ V/m² where it is small."]}, "run_times": {"this_property": ["r²SCAN single point with electric field gradients, 2 runs (16 atoms): 21 s (384 k-points) and 37 s (864 k-points) on 16 vCPUs (Intel Xeon).", "r²SCAN single point (16 atoms, 384 k-points): 16 s on 16 vCPUs (Intel Xeon).", "Together these used 20 vCPU-minutes."]}}